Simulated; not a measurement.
{"formula": "Ba2Zn7F18", "space_group": "P-1", "property": "infrared spectrum", "method": {"name": "r²SCAN, from the harmonic vibrations at Γ and the Born charges", "program": "dft", "known_error": "In our tests of r²SCAN on 200 measured infrared and Raman lines of 41 crystals, half of the frequencies were within 1.6% and nine in ten within 7%, soft ones worst, but no intensity was compared with a measurement."}, "notes": ["By symmetry, the optical modes are 39Ag, seen in Raman spectra alone; and 39Au, seen in infrared spectra alone.", "Only a few kinds of bond are examined in naming a mode's motion, so it may also stretch others.", "The lines are at their harmonic, transverse frequencies. Stability away from Γ wasn't calculated. Intensities are areas, averaged over directions and for a mole of the formula as it's written. A relative one has the largest as 100, and is null where symmetry forbids the line. Only the main shares of the kinetic energy are given.", "The remaining notes are on the crystal's structure and ground state.", "The gap of a halide in r²SCAN is typically 25 to 35% too narrow, by our tests."], "values": {"infrared_active_lines": 39, "strongest_line_cm-1": 294, "its_intensity_km_per_mol": 644, "total_intensity_km_per_mol": 5876, "highest_polar_longitudinal_frequency_cm-1": 525, "lines": [{"frequency_cm-1": 70, "symmetry": "Ag", "relative_intensity": null, "raman_active": true, "kinetic_energy": "Ba 89%"}, {"frequency_cm-1": 70, "symmetry": "Ag", "relative_intensity": null, "raman_active": true, "kinetic_energy": "Ba 65%, Zn 25%"}, {"frequency_cm-1": 77, "symmetry": "Au", "relative_intensity": 18, "raman_active": false, "kinetic_energy": "Ba 63%, Zn 23%"}, {"frequency_cm-1": 86, "symmetry": "Au", "relative_intensity": 10, "raman_active": false, "kinetic_energy": "Ba 57%, Zn 31%"}, {"frequency_cm-1": 88, "symmetry": "Ag", "relative_intensity": null, "raman_active": true, "kinetic_energy": "Ba 55%, Zn 30%"}, {"frequency_cm-1": 92, "symmetry": "Ag", "relative_intensity": null, "raman_active": true, "kinetic_energy": "Zn 66%, F 20%"}, {"frequency_cm-1": 93, "symmetry": "Au", "relative_intensity": 15, "raman_active": false, "kinetic_energy": "Ba 48%, Zn 34%, F 17%"}, {"frequency_cm-1": 100, "symmetry": "Ag", "relative_intensity": null, "raman_active": true, "kinetic_energy": "F 38%, Zn 35%, Ba 27%"}, {"frequency_cm-1": 103, "symmetry": "Ag", "relative_intensity": null, "raman_active": true, "kinetic_energy": "Zn 62%, F 32%"}, {"frequency_cm-1": 104, "symmetry": "Au", "relative_intensity": 9, "raman_active": false, "kinetic_energy": "Zn 58%, F 24%, Ba 18%"}, {"frequency_cm-1": 114, "symmetry": "Au", "relative_intensity": 14, "raman_active": false, "kinetic_energy": "Zn 59%, F 37%"}, {"frequency_cm-1": 117, "symmetry": "Ag", "relative_intensity": null, "raman_active": true, "kinetic_energy": "Zn 47%, F 44%"}, {"frequency_cm-1": 120, "symmetry": "Au", "relative_intensity": 10, "raman_active": false, "kinetic_energy": "Zn 47%, F 40%"}, {"frequency_cm-1": 125, "symmetry": "Ag", "relative_intensity": null, "raman_active": true, "kinetic_energy": "F 65%, Zn 32%"}, {"frequency_cm-1": 136, "symmetry": "Au", "relative_intensity": 10, "raman_active": false, "kinetic_energy": "Zn 49%, F 47%"}, {"frequency_cm-1": 138, "symmetry": "Ag", "relative_intensity": null, "raman_active": true, "kinetic_energy": "F 74%, Zn 23%"}, {"frequency_cm-1": 139, "symmetry": "Au", "relative_intensity": 18, "raman_active": false, "kinetic_energy": "F 57%, Zn 42%"}, {"frequency_cm-1": 143, "symmetry": "Ag", "relative_intensity": null, "raman_active": true, "kinetic_energy": "Zn 51%, F 47%"}, {"frequency_cm-1": 145, "symmetry": "Au", "relative_intensity": 13, "raman_active": false, "kinetic_energy": "F 71%, Zn 27%"}, {"frequency_cm-1": 146, "symmetry": "Ag", "relative_intensity": null, "raman_active": true, "kinetic_energy": "F 51%, Zn 40%"}, {"frequency_cm-1": 154, "symmetry": "Au", "relative_intensity": 30, "raman_active": false, "kinetic_energy": "Zn 50%, F 47%"}, {"frequency_cm-1": 155, "symmetry": "Ag", "relative_intensity": null, "raman_active": true, "kinetic_energy": "F 61%, Zn 34%"}, {"frequency_cm-1": 156, "symmetry": "Au", "relative_intensity": 20, "raman_active": false, "kinetic_energy": "F 69%, Zn 29%"}, {"frequency_cm-1": 160, "symmetry": "Au", "relative_intensity": 0, "raman_active": false, "kinetic_energy": "F 64%, Zn 33%"}, {"frequency_cm-1": 168, "symmetry": "Ag", "relative_intensity": null, "raman_active": true, "kinetic_energy": "F 64%, Zn 36%"}, {"frequency_cm-1": 169, "symmetry": "Au", "relative_intensity": 6, "raman_active": false, "kinetic_energy": "Zn 52%, F 47%"}, {"frequency_cm-1": 173, "symmetry": "Ag", "relative_intensity": null, "raman_active": true, "kinetic_energy": "F 75%, Zn 23%"}, {"frequency_cm-1": 181, "symmetry": "Au", "relative_intensity": 36, "raman_active": false, "kinetic_energy": "F 60%, Zn 39%"}, {"frequency_cm-1": 182, "symmetry": "Ag", "relative_intensity": null, "raman_active": true, "kinetic_energy": "F 64%, Zn 33%"}, {"frequency_cm-1": 184, "symmetry": "Ag", "relative_intensity": null, "raman_active": true, "kinetic_energy": "F 71%, Zn 28%"}, {"frequency_cm-1": 185, "symmetry": "Au", "relative_intensity": 4, "raman_active": false, "kinetic_energy": "F 66%, Zn 33%"}, {"frequency_cm-1": 192, "symmetry": "Au", "relative_intensity": 6, "raman_active": false, "kinetic_energy": "F 78%, Zn 21%"}, {"frequency_cm-1": 200, "symmetry": "Ag", "relative_intensity": null, "raman_active": true, "kinetic_energy": "F 80%, Zn 19%"}, {"frequency_cm-1": 201, "symmetry": "Au", "relative_intensity": 20, "raman_active": false, "kinetic_energy": "F 86%"}, {"frequency_cm-1": 212, "symmetry": "Ag", "relative_intensity": null, "raman_active": true, "kinetic_energy": "F 93%"}, {"frequency_cm-1": 212, "symmetry": "Au", "relative_intensity": 25, "raman_active": false, "kinetic_energy": "F 82%, Zn 17%"}, {"frequency_cm-1": 221, "symmetry": "Ag", "relative_intensity": null, "raman_active": true, "kinetic_energy": "F 95%"}, {"frequency_cm-1": 223, "symmetry": "Au", "relative_intensity": 2, "raman_active": false, "kinetic_energy": "F 78%, Zn 21%"}, {"frequency_cm-1": 232, "symmetry": "Ag", "relative_intensity": null, "raman_active": true, "kinetic_energy": "F 88%"}, {"frequency_cm-1": 232, "symmetry": "Au", "relative_intensity": 51, "raman_active": false, "kinetic_energy": "F 75%, Zn 25%"}, {"frequency_cm-1": 239, "symmetry": "Ag", "relative_intensity": null, "raman_active": true, "kinetic_energy": "F 87%"}, {"frequency_cm-1": 241, "symmetry": "Au", "relative_intensity": 16, "raman_active": false, "kinetic_energy": "F 74%, Zn 25%"}, {"frequency_cm-1": 245, "symmetry": "Ag", "relative_intensity": null, "raman_active": true, "kinetic_energy": "F 53%, Zn 47%"}, {"frequency_cm-1": 252, "symmetry": "Au", "relative_intensity": 35, "raman_active": false, "kinetic_energy": "F 81%, Zn 18%"}, {"frequency_cm-1": 255, "symmetry": "Ag", "relative_intensity": null, "raman_active": true, "kinetic_energy": "F 90%", "motion": "stretches Zn–F"}, {"frequency_cm-1": 269, "symmetry": "Au", "relative_intensity": 47, "raman_active": false, "kinetic_energy": "F 73%, Zn 27%", "motion": "stretches Zn–F"}, {"frequency_cm-1": 270, "symmetry": "Ag", "relative_intensity": null, "raman_active": true, "kinetic_energy": "F 73%, Zn 27%"}, {"frequency_cm-1": 279, "symmetry": "Au", "relative_intensity": 47, "raman_active": false, "kinetic_energy": "F 84%, Zn 16%", "motion": "stretches Zn–F"}, {"frequency_cm-1": 287, "symmetry": "Ag", "relative_intensity": null, "raman_active": true, "kinetic_energy": "F 87%", "motion": "stretches Zn–F"}, {"frequency_cm-1": 294, "symmetry": "Au", "relative_intensity": 100, "raman_active": false, "kinetic_energy": "F 55%, Zn 44%", "motion": "stretches Zn–F"}, {"frequency_cm-1": 296, "symmetry": "Au", "relative_intensity": 37, "raman_active": false, "kinetic_energy": "F 67%, Zn 33%", "motion": "stretches Zn–F"}, {"frequency_cm-1": 298, "symmetry": "Ag", "relative_intensity": null, "raman_active": true, "kinetic_energy": "F 88%", "motion": "stretches Zn–F"}, {"frequency_cm-1": 302, "symmetry": "Au", "relative_intensity": 28, "raman_active": false, "kinetic_energy": "F 58%, Zn 42%", "motion": "stretches Zn–F"}, {"frequency_cm-1": 310, "symmetry": "Ag", "relative_intensity": null, "raman_active": true, "kinetic_energy": "F 97%", "motion": "stretches Zn–F"}, {"frequency_cm-1": 317, "symmetry": "Ag", "relative_intensity": null, "raman_active": true, "kinetic_energy": "F 74%, Zn 25%"}, {"frequency_cm-1": 318, "symmetry": "Au", "relative_intensity": 13, "raman_active": false, "kinetic_energy": "F 75%, Zn 25%", "motion": "stretches Zn–F"}, {"frequency_cm-1": 324, "symmetry": "Ag", "relative_intensity": null, "raman_active": true, "kinetic_energy": "F 88%", "motion": "stretches Zn–F"}, {"frequency_cm-1": 326, "symmetry": "Au", "relative_intensity": 17, "raman_active": false, "kinetic_energy": "F 82%, Zn 18%", "motion": "stretches Zn–F"}, {"frequency_cm-1": 335, "symmetry": "Ag", "relative_intensity": null, "raman_active": true, "kinetic_energy": "F 64%, Zn 35%", "motion": "stretches Zn–F"}, {"frequency_cm-1": 340, "symmetry": "Au", "relative_intensity": 51, "raman_active": false, "kinetic_energy": "F 84%, Zn 16%", "motion": "stretches Zn–F"}, {"frequency_cm-1": 346, "symmetry": "Ag", "relative_intensity": null, "raman_active": true, "kinetic_energy": "F 78%, Zn 22%", "motion": "stretches Zn–F"}, {"frequency_cm-1": 348, "symmetry": "Au", "relative_intensity": 12, "raman_active": false, "kinetic_energy": "F 71%, Zn 29%", "motion": "stretches Zn–F"}, {"frequency_cm-1": 360, "symmetry": "Ag", "relative_intensity": null, "raman_active": true, "kinetic_energy": "F 92%", "motion": "stretches Zn–F"}, {"frequency_cm-1": 362, "symmetry": "Au", "relative_intensity": 17, "raman_active": false, "kinetic_energy": "F 86%", "motion": "stretches Zn–F"}, {"frequency_cm-1": 375, "symmetry": "Au", "relative_intensity": 14, "raman_active": false, "kinetic_energy": "F 86%", "motion": "stretches Zn–F"}, {"frequency_cm-1": 382, "symmetry": "Ag", "relative_intensity": null, "raman_active": true, "kinetic_energy": "F 92%", "motion": "stretches Zn–F"}, {"frequency_cm-1": 384, "symmetry": "Ag", "relative_intensity": null, "raman_active": true, "kinetic_energy": "F 84%, Zn 16%", "motion": "stretches Zn–F"}, {"frequency_cm-1": 393, "symmetry": "Au", "relative_intensity": 73, "raman_active": false, "kinetic_energy": "F 92%", "motion": "stretches Zn–F"}, {"frequency_cm-1": 404, "symmetry": "Ag", "relative_intensity": null, "raman_active": true, "kinetic_energy": "F 88%", "motion": "stretches Zn–F"}, {"frequency_cm-1": 413, "symmetry": "Au", "relative_intensity": 17, "raman_active": false, "kinetic_energy": "F 93%", "motion": "stretches Zn–F"}, {"frequency_cm-1": 418, "symmetry": "Ag", "relative_intensity": null, "raman_active": true, "kinetic_energy": "F 89%", "motion": "stretches Zn–F"}, {"frequency_cm-1": 427, "symmetry": "Au", "relative_intensity": 29, "raman_active": false, "kinetic_energy": "F 91%", "motion": "stretches Zn–F"}, {"frequency_cm-1": 450, "symmetry": "Au", "relative_intensity": 8, "raman_active": false, "kinetic_energy": "F 93%", "motion": "stretches Zn–F"}, {"frequency_cm-1": 465, "symmetry": "Ag", "relative_intensity": null, "raman_active": true, "kinetic_energy": "F 94%", "motion": "stretches Zn–F"}, {"frequency_cm-1": 473, "symmetry": "Ag", "relative_intensity": null, "raman_active": true, "kinetic_energy": "F 96%", "motion": "stretches Zn–F"}, {"frequency_cm-1": 483, "symmetry": "Au", "relative_intensity": 6, "raman_active": false, "kinetic_energy": "F 95%", "motion": "stretches Zn–F"}, {"frequency_cm-1": 501, "symmetry": "Au", "relative_intensity": 28, "raman_active": false, "kinetic_energy": "F 92%", "motion": "stretches Zn–F"}, {"frequency_cm-1": 516, "symmetry": "Ag", "relative_intensity": null, "raman_active": true, "kinetic_energy": "F 95%", "motion": "stretches Zn–F"}]}, "structure": {"cell": {"a": 7.015, "b": 7.298, "c": 7.484, "alpha": 94.25, "beta": 92.98, "gamma": 116.28}, "sites": [["Ba", "2i", 0.3152, 0.689, 0.1316], ["Zn", "1a", 0, 0, 0], ["Zn", "2i", 0.1792, 0.3804, 0.6941], ["Zn", "2i", 0.1913, 0.8717, 0.6794], ["Zn", "2i", 0.391, 0.2693, 0.3773], ["F", "2i", 0.0803, 0.283, 0.9299], ["F", "2i", 0.0925, 0.126, 0.263], ["F", "2i", 0.101, 0.6048, 0.7832], ["F", "2i", 0.1107, 0.7736, 0.4244], ["F", "2i", 0.2835, 0.0093, 0.9442], ["F", "2i", 0.2994, 0.1769, 0.6227], ["F", "2i", 0.3194, 0.5119, 0.4726], ["F", "2i", 0.4797, 0.561, 0.8233], ["F", "2i", 0.4982, 0.9264, 0.6838]], "relaxed_in": "r²SCAN", "starting_structure": "a measured one from the Crystallography Open Database"}, "ground_state": {"method": "r²SCAN", "program": "dft", "energy_above_hull_meV_per_atom": 0, "magnetic_order": "none"}, "notes_on_the_results": {"notes": ["The Born charges, as means over directions and each element's atoms, are 2.68 for Ba, 2.25 for Zn and −1.17 for F. A line's dipole needn't follow from the mean Born charges, since their principal values run from −1.58 to −0.74 for F."]}, "run_times": {"this_property": ["r²SCAN DFPT Γ-point phonons, permittivity and Born charges with their ground state (27 atoms, 36 k-points, further k-points of its own for the field's response): 69 s on 16 vCPUs (AMD EPYC)."]}}